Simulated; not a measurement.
{"formula": "C15H19AgBrN3O", "space_group": "P-1", "property": "relaxed structure and formation energy", "method": {"name": "r²SCAN+rVV10", "program": "dft", "known_error": "On molecular and organic crystals with hydrogen in our tests, none with a Hubbard U, it put 14 formation energies 0.1 eV per atom below their measured enthalpies, and made volumes 5% too small, on average. Its competing phases and elements may have used any of our builds. Put on one zero, their energies agreed within 0.13 meV per atom in nine of ten, but about one magnetic run in fifty ended in another state."}, "notes": ["The hull is built from a list of measured and predicted phases of these elements, in the same method. Most of those were relaxed by a learned potential and then loosely by DFT, which in a few left the potential's cell as it was.", "In our tests the cohesive energies of 22 transition metals missed by 0.4 eV per atom on average, and a compound carries its elements' errors in proportion.", "The formation energy leaves out zero-point energy, which matters with so much hydrogen.", "The cohesive energy is relative to free atoms, and not to free molecules.", "An organic compound can lie far above the hull and still keep, since its bonds change only over high barriers.", "The groups are judged by their atoms' distances, and leave out bonds to metals.", "A label such as C1 counts that element's sites, in the structure's order.", "The formation energy is relative to fcc Ag, graphite, O₂ molecules, N₂ molecules, H₂ molecules and solid Br₂.", "Our list of phases has no other structure of this formula, so none was compared.", "r²SCAN+rVV10 puts Cu's and Ag's filled d levels too high, so such a compound's gap is typically 0.6 to 1.1 eV too narrow, and can close."], "values": {"formation_energy_eV_per_atom": -0.101, "energy_above_hull_meV_per_atom": 200, "cohesive_energy_eV_per_atom": 4.65, "band_gap_eV": 2.78, "gap_is_direct": false, "least_direct_gap_eV": 2.88, "density_g_per_cm3": 1.92, "volume_Å3_per_atom": 9.62, "magnetic_order": "none", "covalent_groups_of_non_metals_per_formula_unit": {"C15H19N3O": 1}, "dimensions_of_bonding": 0, "is_polar": false, "nearest_neighbours_Å": {"C–H": 1.08, "C–O": 1.22, "C–N": 1.3, "C–C": 1.39, "Ag–C": 2.08, "Ag–Br": 2.52}, "neighbours": {"Ag": "1 C at 2.08 Å and 2 Br at 2.52 and 2.95 Å [AgCBr₂, flat, with angles of 91, 110 and 159°]", "C1, C2, C4, C7 and C14": "1 H at 1.08 to 1.09 Å and 2 C at 1.39 to 1.40 Å (C–C–C 120°)", "C3, C6 and C9": "3 H at 1.09 Å and 1 C at 1.52 to 1.54 Å", "C5": "1 H at 1.08 Å and 2 N at 1.30 and 1.36 Å (N–C–N 111°)", "C8 and C10": "2 H at 1.09 to 1.10 Å (108 to 109° apart), 1 N at 1.44 to 1.46 Å and 1 C at 1.51 to 1.52 Å (N–C–C 109 to 113°)", "C11": "4 C (2 at 1.52, 1 at 1.53 and 1 at 1.54 Å)", "C12": "3 C (1 at 1.39, 1 at 1.40 and 1 at 1.51 Å)", "C13": "2 N at 1.34 and 1.36 Å (102° apart) and 1 Ag at 2.08 Å", "C15": "1 O at 1.22 Å and 2 C at 1.52 Å", "O": "1 C at 1.22 Å", "N1": "1 C at 1.30 Å and 1 N at 1.37 Å (C–N–N 103°)", "N2": "2 C at 1.34 and 1.44 Å and 1 N at 1.37 Å", "N3": "3 C (2 at 1.36 and 1 at 1.46 Å)", "H1, H2, H3, H4, H5, H6, H7, H8, H9, H10, H11, H12, H13, H14, H15, H16, H17, H18 and H19": "1 C at 1.08 to 1.10 Å", "Br": "2 Ag at 2.52 and 2.95 Å (89° apart)"}, "shortest_distances_of_other_pairs_Å": {"Ag–N": 3.11, "Ag–Ag": 3.86}, "lowest_mixture_of_other_formulas": [{"formula": "C", "share_of_atoms": 0.331}, {"formula": "CH4", "space_group": "I-43m", "share_of_atoms": 0.219, "formation_energy_eV_per_atom": -0.258, "structure_is_from": "the Materials Project"}, {"formula": "NH3·H2O", "space_group": "Pbca", "share_of_atoms": 0.175, "formation_energy_eV_per_atom": -0.675}, {"formula": "NH4Br", "space_group": "P-43m", "share_of_atoms": 0.15, "formation_energy_eV_per_atom": -0.6, "structure_is_from": "the Materials Project"}, {"formula": "NH3", "space_group": "P2_13", "share_of_atoms": 0.1, "formation_energy_eV_per_atom": -0.365, "structure_is_from": "the Materials Project"}, {"formula": "Ag", "share_of_atoms": 0.025}], "energy_above_that_mixture_meV_per_atom": 200}, "structure": {"cell": {"a": 5.325, "b": 11.153, "c": 13.295, "alpha": 77.53, "beta": 88.83, "gamma": 86.91}, "sites": [["Ag", "2i", 0.1816, 0.3721, 0.4468], ["C", "2i", 0.0851, 0.7808, 0.8937], ["C", "2i", 0.1156, 0.6537, 0.9269], ["C", "2i", 0.2367, 0.8976, 0.1409], ["C", "2i", 0.2541, 0.8439, 0.8234], ["C", "2i", 0.2893, 0.9259, 0.5636], ["C", "2i", 0.2862, 0.665, 0.1914], ["C", "2i", 0.3187, 0.5903, 0.8914], ["C", "2i", 0.3275, 0.7528, 0.3768], ["C", "2i", 0.36, 0.2112, 0.8931], ["C", "2i", 0.3845, 0.1547, 0.3015], ["C", "2i", 0.4176, 0.7856, 0.1814], ["C", "2i", 0.4542, 0.7801, 0.7854], ["C", "2i", 0.4575, 0.2297, 0.4629], ["C", "2i", 0.4874, 0.6534, 0.8207], ["C", "2i", 0.4988, 0.8035, 0.286], ["O", "2i", 0.3188, 0.1399, 0.7028], ["N", "2i", 0.2082, 0.9011, 0.4789], ["N", "2i", 0.366, 0.8049, 0.4648], ["N", "2i", 0.4913, 0.8497, 0.6004], ["H", "2i", -0.0194, 0.605, 0.9805], ["H", "2i", 0.0724, 0.1698, 0.078], ["H", "2i", 0.0731, 0.9006, 0.1913], ["H", "2i", 0.1147, 0.6607, 0.2379], ["H", "2i", 0.1295, 0.7695, 0.3559], ["H", "2i", 0.1708, 0.8917, 0.0649], ["H", "2i", 0.2114, 0.999, 0.5982], ["H", "2i", 0.2023, 0.2034, 0.3049], ["H", "2i", 0.2195, 0.285, 0.8644], ["H", "2i", 0.2294, 0.9428, 0.7964], ["H", "2i", 0.2366, 0.6538, 0.1148], ["H", "2i", 0.27, 0.1237, 0.9053], ["H", "2i", 0.3356, 0.9827, 0.1326], ["H", "2i", 0.345, 0.4914, 0.9173], ["H", "2i", 0.3549, 0.0603, 0.2962], ["H", "2i", 0.3646, 0.6531, 0.3985], ["H", "2i", 0.3568, 0.3958, 0.2091], ["H", "2i", 0.4125, 0.5875, 0.2266], ["H", "2i", 0.4288, 0.2232, 0.9671], ["Br", "2i", 0.2019, 0.4952, 0.622]], "relaxed_in": "r²SCAN+rVV10", "before_relaxation": {"source": "a measured one from the Crystallography Open Database", "space_group": "P-1", "cell": {"a": 5.367, "b": 11.276, "c": 13.52, "alpha": 75.85, "beta": 87.85, "gamma": 85.3}, "sites": [["Ag", "2i", 0.183, 0.3792, 0.4469], ["C", "2i", 0.0956, 0.7802, 0.8974], ["C", "2i", 0.1208, 0.6547, 0.9294], ["C", "2i", 0.2306, 0.9015, 0.1458], ["C", "2i", 0.261, 0.8385, 0.8248], ["C", "2i", 0.292, 0.9225, 0.5606], ["C", "2i", 0.294, 0.6725, 0.1963], ["C", "2i", 0.3114, 0.5893, 0.8898], ["C", "2i", 0.3312, 0.7515, 0.3807], ["C", "2i", 0.363, 0.2041, 0.886], ["C", "2i", 0.3922, 0.1642, 0.3036], ["C", "2i", 0.4147, 0.7918, 0.186], ["C", "2i", 0.4468, 0.7732, 0.783], ["C", "2i", 0.4622, 0.2356, 0.4615], ["C", "2i", 0.4769, 0.6485, 0.8173], ["C", "2i", 0.4918, 0.8067, 0.2894], ["O", "2i", 0.3357, 0.1353, 0.7008], ["N", "2i", 0.2127, 0.9, 0.4782], ["N", "2i", 0.3673, 0.8018, 0.4667], ["N", "2i", 0.4893, 0.8427, 0.5991], ["H", "2i", 0.0096, 0.6137, 0.9778], ["H", "2i", 0.0309, 0.1748, 0.0757], ["H", "2i", 0.0932, 0.9012, 0.1934], ["H", "2i", 0.1389, 0.6746, 0.2339], ["H", "2i", 0.1567, 0.766, 0.3619], ["H", "2i", 0.1693, 0.8967, 0.0812], ["H", "2i", 0.2235, 0.9849, 0.5897], ["H", "2i", 0.2299, 0.2094, 0.3015], ["H", "2i", 0.2373, 0.2671, 0.8564], ["H", "2i", 0.247, 0.9237, 0.8037], ["H", "2i", 0.2625, 0.6618, 0.1297], ["H", "2i", 0.2959, 0.1254, 0.898], ["H", "2i", 0.3132, 0.9758, 0.1374], ["H", "2i", 0.3286, 0.5042, 0.9121], ["H", "2i", 0.3673, 0.0822, 0.2972], ["H", "2i", 0.3708, 0.6635, 0.4001], ["H", "2i", 0.3927, 0.3959, 0.2078], ["H", "2i", 0.4039, 0.6054, 0.2318], ["H", "2i", 0.4143, 0.2174, 0.9495], ["Br", "2i", 0.1933, 0.4904, 0.6204]]}}, "measured": ["Measured at 150 K: a = 5.367 Å, b = 11.276 Å, c = 13.520 Å, α = 75.85°, β = 87.85° and γ = 85.30° (Inorganic Chemistry, 2010; COD 4315588). The relaxed volume is 2.6% smaller. In the measured cell, the relaxed fractional coordinates put every atom but H within 0.14 Å of its measured place, and every H within 0.29 Å. A measured place of H is often rough, above all where it was found with X-rays, which hardly see H and put it too near the atom that it is bonded to. One Ag atom's nearest Br in the measured crystal lies at 2.46 Å, and in the relaxed one those two lie 2.52 Å apart. Either the calculation or the measurement may be at fault, since published coordinates are often much less sure than the cell."], "notes_on_the_results": {"notes": ["DFT reaches this structure both by itself and after a learned potential has taken the relaxation's first steps. No distortion of lower symmetry was looked for, except any that an order of spins or orbitals brings, so the crystal may be unstable against one.", "The strongest bonds, judged by their lengths, form separate Ag₂C₃₀O₂N₆H₃₈Br₂ groups, and the shortest contact between those is H–H at 2.24 Å. Between atoms other than H it is C–C at 3.11 Å.", "No moments survive from a start with parallel spins.", "The band gap is indirect, from the zone-boundary point k = (0, 0, 0.5) to the zone-boundary point k = (0.5, 0, 0). The least direct gap lies at the zone-boundary point k = (0, 0, 0.5). Here k is in the reciprocal axes of the conventional cell."]}, "run_times": {"relaxation_and_ground_state": ["The learned potential PET-MAD, first guess at the structure, which DFT may not use (80 atoms): 68 s on 4 vCPUs (AMD EPYC).", "r²SCAN+rVV10 single point, 2 runs (80 atoms, spin-polarised): 16 s (16 k-points) and 53 s (12 k-points) on 16 vCPUs.", "r²SCAN+rVV10 relaxation, 4 runs (80 atoms): from 28 s (16 k-points, 2 steps) to 97 s (12 k-points, 13 steps) on 16 vCPUs (Intel Xeon), summing to 4.3 min.", "r²SCAN+rVV10 single point with band energies, 3 runs (80 atoms, 16 k-points): from 19 s (bands at 15 k-points) to 72 s (bands at 61 k-points) on 16 vCPUs, summing to 2.1 min.", "Together these used 2.1 vCPU-hours."]}}